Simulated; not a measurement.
{"formula": "Ba3Ti4O9", "space_group": "C2", "property": "surface energy and band edges", "of": {"face": "(0 0 1)", "termination": "Ti, with 3 O at 1.15 Å beneath it as cut"}, "method": {"name": "r²SCAN+U (U = 1.4 eV on Ti) on a slab", "program": "dft", "known_error": "Magnets with a gap are untested, and on ten faces of other crystals ionisation energies were on average 0.8 eV too low in r²SCAN and 0.4 eV off in HSE06, and up to 1.7 and 1.1 too low. No slab in those tests had a U."}, "notes": ["The slab was started in the crystal's magnetic order, and no other was tried at the face.", "The moments are sizes, for each element's outermost atoms, however deep those lie. Each is within a sphere whose radius is about 0.4 of its atom's shortest bond, so a change in that bond at the face changes the value by that alone.", "The cut breaks 21.5 Ti–O (2.10 to 2.15 Å) bonds per nm², for the two new faces together.", "In the slab's middle, the orbitals that have a U started from the crystal's own filling. Near its faces they went on from a thinner slab's, which had started from that too. The free atoms were slightly shaken. The outer ions' other fillings weren't searched, and one may lie lower.", "The slab is bare and stoichiometric. A learned potential (PET-OMat) chose its cut and starting positions, from which r²SCAN+U relaxed it, with its middle held. A reconstruction may have been missed.", "The remaining notes are on the crystal's structure and ground state.", "r²SCAN+U can choose the wrong magnetic order, or give one to a crystal that really has none.", "A U can give moments to a compound with one d electron that really has none, as it does the metal SrVO₃, and VO₂, whose ions really pair.", "With a U, an order of the d orbitals can distort a crystal far more than it really does."], "caution": "The crystal's structure or ground state is in some doubt; see the notes after the results.", "structure": {"cell": {"a": 9.868, "b": 5.655, "c": 8.401, "beta": 112.56}, "sites": [["Ba", "2a", 0, 0, 0], ["Ba", "4c", 0.0742, 0.5043, 0.731], ["Ti", "4c", 0.1588, 0.0116, 0.4824], ["Ti", "4c", 0.2198, 0.5019, 0.1551], ["O", "2a", 0, 0.5063, 0], ["O", "4c", 0.0576, 0.0009, 0.6664], ["O", "4c", 0.1999, 0.7495, 0.3267], ["O", "4c", 0.2056, 0.2644, 0.3409], ["O", "4c", 0.2495, 0.7617, 0.9952]], "relaxed_in": "r²SCAN+U (U = 1.4 eV on Ti)", "starting_structure": "a calculated one from the Open Quantum Materials Database", "slab": {"atoms": 96, "thickness_A": 23.3, "surface_cell": {"a": 5.66, "b": 9.87, "gamma": 90.0}}}, "values": {"surface_energy_J_per_m2": 0.89, "ionisation_energy_eV": 3.2, "electron_affinity_eV": 2.3, "gap_at_face_eV": 0.9, "tensile_surface_stress_averaged_over_directions_N_per_m": -2.9, "outer_atoms_move_out_from_slab_middle_A": {"Ti": -0.57}, "moment_within_spheres_of_topmost_atoms_μB": {"Ti": 0.38}, "their_moment_within_spheres_in_the_crystal_μB": {"Ti": 0.65}}, "ground_state": {"method": "r²SCAN+U", "program": "dft", "energy_above_hull_meV_per_atom": 57, "magnetic_order": "antiferromagnetic"}, "notes_on_the_results": {"notes": ["A calculation of the band edges in HSE06 failed.", "The remaining notes are on the crystal's structure and ground state.", "The crystal's relaxation began in space group R-3m with 16 atoms in the primitive cell, and didn't keep that symmetry.", "The lowest calculated mixture of competing phases rests on the fitted energy of Ti, with which that metal's compounds are usually off by 0.1 eV for each of its atoms, and seldom by over 0.3. Alloys and other metal-rich compounds of Ti are left out in r²SCAN+U, and one of them might lower the mixture."]}, "run_times": {"this_property": ["The learned potential PET-OMat, first guess at the structure, which DFT may not use (32 atoms): 9 s on 4 vCPUs (AMD EPYC).", "The learned potential PET-OMat, screening and relaxations of candidate slabs, 6 runs: from 13 s (at most 96 atoms) to 11 min (at most 200 atoms, 7 faces) on 16 vCPUs, summing to 26 min.", "r²SCAN+U relaxation in a fixed cell, 11 runs (spin-polarised): from 2.0 min (32 atoms, 70 k-points, 6 steps) to 30 min (96 atoms, 8 k-points, cell with vacuum, 18 steps) on 16 vCPUs, summing to 1.7 h.", "r²SCAN+U single point, 17 runs (spin-polarised): from 16 s (32 atoms, 70 k-points) to 11 min (96 atoms, 20 k-points, cell with vacuum) on 16 vCPUs, summing to 52 min.", "r²SCAN+U single point (288 atoms, 6 k-points, spin-polarised, cell with vacuum): 34 min on 32 vCPUs (Intel Xeon).", "r²SCAN+U single point with band energies, 5 runs (spin-polarised): from 12 s (32 atoms, 16 k-points, bands at 1 k-point) to 8.8 min (96 atoms, 20 k-points, bands at 29 k-points, cell with vacuum) on 16 vCPUs, summing to 26 min.", "HSE06 single point with band energies (32 atoms, 16 k-points, bands at 1 k-point, spin-polarised): 2.5 min on 16 vCPUs (AMD EPYC).", "HSE06 single point, unfinished, 2 runs (64 atoms, 6 k-points, spin-polarised, cell with vacuum): 6.7 to 20 h each on 16 vCPUs (AMD EPYC).", "HSE06 single point, with its SCF unconverged, 2 runs (64 atoms, 6 k-points, spin-polarised, cell with vacuum): 12 to 21 min each on 16 vCPUs (AMD EPYC).", "Together these used 510 vCPU-hours.", "These runs were for 6 cuts of its faces together."]}}